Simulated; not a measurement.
{"material": "amorphous Al₂Ca₂O₅ on GaN", "family": "amorphous insulators on GaN and silicon carbide", "design": {"channel": "GaN", "host": "Al", "guest": "Ca", "share": 0.5, "nitrogen": 0}, "what": "one cell of amorphous Al₂Ca₂O₅", "formula": "Al26Ca26O65", "method": "Quenched from the melt with the learned potential PET-MAD, which also gave the vibrations, and relaxed with its cell in r²SCAN (our DFT code). The gap with vibrations is from one snapshot, so its difference from the gap at rest is noisy. A gap is at Γ. It passes over one filled level for every 20 anions, and up to as many empty ones that are spread over fewer than ten atoms. Our DFT code is version 0.2.0, and VASP is version 6.6.1, in our patched build r10. PET-MAD gives forces in two ways, as the gradient of its energy and by a quicker direct prediction, which needn't agree with it. This cell was quenched with the gradient, and the glasses in the method's own check against measurements with the direct forces. The optical permittivity is from r²SCAN in VASP.", "check_against_measurements": {"summary": "Barriers for holes were compared with 18 photoemission values from three groups, mostly of simple oxides on GaN. A change of insulator within one group's values was 0.63 eV off, against 1.03 eV for predicting no change, but among the metal oxides alone it was hardly better than predicting no change. Barriers for electrons failed the same check (1.6 eV off, no better than no change), and oxynitrides, the interface's own dipole and the other properties are unchecked.", "properties": {"barrier for holes": {"bar": "missed, with an error in a change of 0.63 eV, where 0.5 was allowed and predicting no change gives 1.03", "least_change_taken_as_resolved": "0.65 eV"}}, "failed": {"barrier for electrons": "an error in a change of 1.63 eV, against a bar of 0.50 and 1.60 for predicting no change"}}, "known_limit": "Against 12 measured cases on GaN and SiC, ten of this method's conduction edges were within about 0.8 eV, as often high as low. MgO's was about 3 eV too low, and that of an oxide of Al and Ti 1.5 eV too high. So a change in the barrier for electrons between insulators was no better than predicting none.", "caveats": ["By our own rule, a cell is partly crystallised if its cations' strongest Bragg peak is over half a perfect crystal's. Glassy ones have 0.15 to 0.4 of it, and some lie between.", "The hybrid's gaps of these glasses can miss those of real films by about 2 eV either way. Silica's is 9.9 eV against a measured 8.9 (Afanas'ev and Stesmans, 2000), and MgO's barriers on GaN are 2.3 eV for holes and 0.1 for electrons, against a measured 1.2 and 2.8 (Supardan and colleagues, 2019)."], "quench_ps": 13.8, "partly_crystallised": false, "density_g_cm3": 2.928, "optical_permittivity_zz": 2.888, "gap_ev": {"r2scan": 3.958, "hse06": 4.952, "dielectric_dependent_pbe0": 6.574, "dielectric_dependent_pbe0_with_vibrations": 6.344}, "cations": {"Al": {"anions_around": 4.038, "median_bond_angstrom": 1.764}, "Ca": {"anions_around": 5.692, "median_bond_angstrom": 2.377}}, "largest_force_left_ev_angstrom": 0.03, "structure_from_learned_potential": {"lattice_angstrom": [[11.669, 0.0, 0.0], [0.0, 11.669, 0.0], [0.0, 0.0, 11.669]], "sites_fractional": [["O", 0.1443, 0.6013, 0.6069], ["O", 0.7238, 0.4487, 0.6723], ["Ca", 0.6291, 0.8121, 0.2601], ["O", 0.5928, 0.6966, 0.4345], ["Al", 0.1354, 0.8449, 0.7895], ["Al", 0.5077, 0.2087, 0.8564], ["Al", 0.8422, 0.0329, 0.281], ["Al", 0.7182, 0.3334, 0.7683], ["O", 0.9638, 0.4279, 0.7313], ["Ca", 0.2912, 0.5309, 0.1708], ["O", 0.2878, 0.1894, 0.1085], ["Al", 0.589, 0.0736, 0.3596], ["Ca", 0.5716, 0.8528, 0.5751], ["O", 0.798, 0.8098, 0.9824], ["Al", 0.6771, 0.8971, 0.9594], ["Ca", 0.7437, 0.6146, 0.5304], ["Al", 0.0666, 0.4786, 0.0884], ["O", 0.817, 0.1714, 0.2144], ["O", 0.1856, 0.7028, 0.2201], ["Al", 0.8757, 0.2466, 0.3345], ["O", 0.1414, 0.8939, 0.0738], ["Al", 0.8529, 0.4376, 0.0], ["O", 0.4279, 0.822, 0.2688], ["Al", 0.1088, 0.3667, 0.3234], ["O", 0.2393, 0.0634, 0.5843], ["O", 0.9226, 0.1086, 0.3916], ["Al", 0.7753, 0.6701, 0.0216], ["Ca", 0.972, 0.2519, 0.8274], ["O", 0.3925, 0.5799, 0.5211], ["O", 0.3703, 0.2725, 0.3399], ["O", 0.1708, 0.2264, 0.7722], ["O", 0.5274, 0.104, 0.2253], ["O", 0.7765, 0.4389, 0.1298], ["Al", 0.3954, 0.2612, 0.0406], ["O", 0.573, 0.8341, 0.8699], ["O", 0.74, 0.6547, 0.1703], ["O", 0.0023, 0.832, 0.8533], ["O", 0.9293, 0.945, 0.2034], ["O", 0.7863, 0.3551, 0.8998], ["Al", 0.4662, 0.3673, 0.2732], ["Ca", 0.3337, 0.5868, 0.9095], ["Ca", 0.511, 0.4561, 0.6722], ["Ca", 0.0671, 0.729, 0.0163], ["Ca", 0.4127, 0.1683, 0.5246], ["O", 0.9617, 0.3522, 0.2801], ["O", 0.143, 0.2132, 0.2978], ["O", 0.0248, 0.1248, 0.972], ["O", 0.1568, 0.5593, 0.0019], ["Ca", 0.0955, 0.148, 0.4732], ["O", 0.5994, 0.1882, 0.4597], ["Ca", 0.5699, 0.5456, 0.1058], ["Al", 0.1472, 0.0936, 0.7085], ["Ca", 0.6771, 0.2601, 0.1234], ["O", 0.7589, 0.194, 0.7272], ["O", 0.3851, 0.8617, 0.6473], ["O", 0.5732, 0.3283, 0.8054], ["O", 0.4503, 0.5195, 0.2996], ["O", 0.4447, 0.3783, 0.1194], ["Ca", 0.3182, 0.6774, 0.672], ["Al", 0.8348, 0.5406, 0.2352], ["O", 0.8013, 0.2978, 0.4544], ["Ca", 0.84, 0.8408, 0.74], ["O", 0.6916, 0.7084, 0.7069], ["Al", 0.5081, 0.0378, 0.091], ["O", 0.7506, 0.005, 0.8838], ["O", 0.718, 0.9709, 0.6455], ["O", 0.6193, 0.9364, 0.0905], ["O", 0.4723, 0.6208, 0.7772], ["Ca", 0.0967, 0.5408, 0.7922], ["O", 0.9846, 0.5762, 0.1878], ["O", 0.3688, 0.309, 0.6393], ["O", 0.0534, 0.7288, 0.4103], ["Al", 0.3752, 0.933, 0.3529], ["Al", 0.2819, 0.176, 0.2582], ["O", 0.1554, 0.3946, 0.1729], ["O", 0.6129, 0.3419, 0.2841], ["Al", 0.2885, 0.3169, 0.7671], ["O", 0.5352, 0.0848, 0.7793], ["O", 0.6602, 0.6153, 0.9396], ["O", 0.3685, 0.2654, 0.8904], ["O", 0.9174, 0.6897, 0.6256], ["Ca", 0.1078, 0.8941, 0.264], ["Al", 0.6869, 0.0634, 0.7612], ["Al", 0.655, 0.3268, 0.4294], ["Ca", 0.2049, 0.0527, 0.9873], ["Al", 0.2595, 0.9122, 0.5802], ["Al", 0.5128, 0.5667, 0.4314], ["Al", 0.0788, 0.6273, 0.3023], ["O", 0.2705, 0.8639, 0.4396], ["O", 0.4867, 0.9898, 0.4381], ["O", 0.7118, 0.9847, 0.3427], ["Ca", 0.0351, 0.229, 0.1277], ["Al", 0.595, 0.6916, 0.8231], ["O", 0.1354, 0.8323, 0.6326], ["O", 0.4123, 0.6388, 0.0697], ["Ca", 0.3305, 0.8112, 0.102], ["O", 0.1663, 0.5147, 0.3565], ["O", 0.5907, 0.4507, 0.4868], ["O", 0.5268, 0.1773, 0.0093], ["Ca", 0.4117, 0.9316, 0.8269], ["O", 0.093, 0.3376, 0.4783], ["Al", 0.0533, 0.7119, 0.5618], ["Ca", 0.8292, 0.565, 0.7737], ["O", 0.2819, 0.0305, 0.2912], ["O", 0.3923, 0.9781, 0.0163], ["Ca", 0.8251, 0.1143, 0.5625], ["Ca", 0.2393, 0.4469, 0.5412], ["O", 0.9883, 0.3778, 0.0114], ["O", 0.2273, 0.7383, 0.8431], ["Ca", 0.9343, 0.4284, 0.539], ["Ca", 0.9349, 0.9633, 0.0031], ["Ca", 0.3044, 0.6891, 0.3779], ["O", 0.8393, 0.5438, 0.383], ["O", 0.2014, 0.9823, 0.7992], ["O", 0.2675, 0.4644, 0.771], ["O", 0.8892, 0.584, 0.9669], ["O", 0.0082, 0.1037, 0.6521]]}, "structure_after_r2scan": {"lattice_angstrom": [[11.607, -0.155, -0.085], [-0.155, 11.714, 0.078], [-0.085, 0.078, 11.611]], "sites_fractional": [["O", 0.135, 0.593, 0.6128], ["O", 0.7198, 0.4563, 0.6802], ["Ca", 0.6298, 0.8159, 0.2563], ["O", 0.5897, 0.6961, 0.4299], ["Al", 0.1401, 0.8401, 0.7902], ["Al", 0.5063, 0.2038, 0.8568], ["Al", 0.8396, 0.0381, 0.282], ["Al", 0.7187, 0.3364, 0.7728], ["O", 0.9518, 0.4224, 0.738], ["Ca", 0.2943, 0.5303, 0.1727], ["O", 0.2836, 0.1905, 0.1081], ["Al", 0.5877, 0.0744, 0.362], ["Ca", 0.5713, 0.8552, 0.5746], ["O", 0.8001, 0.8102, 0.9861], ["Al", 0.6811, 0.8978, 0.959], ["Ca", 0.7441, 0.6191, 0.5264], ["Al", 0.0679, 0.4782, 0.0907], ["O", 0.8139, 0.1753, 0.2133], ["O", 0.1926, 0.7032, 0.2209], ["Al", 0.8742, 0.2523, 0.3336], ["O", 0.1326, 0.8919, 0.0725], ["Al", 0.8522, 0.4381, 0.9986], ["O", 0.4297, 0.8331, 0.264], ["Al", 0.1093, 0.3668, 0.3244], ["O", 0.2367, 0.0596, 0.5839], ["O", 0.918, 0.1158, 0.3937], ["Al", 0.7764, 0.6693, 0.0217], ["Ca", 0.9661, 0.2403, 0.8246], ["O", 0.3928, 0.5792, 0.5206], ["O", 0.3725, 0.2698, 0.3393], ["O", 0.1649, 0.223, 0.7658], ["O", 0.5192, 0.0963, 0.2286], ["O", 0.7795, 0.4438, 0.1302], ["Al", 0.395, 0.2586, 0.0395], ["O", 0.5733, 0.8323, 0.8724], ["O", 0.744, 0.6559, 0.1716], ["O", 0.0049, 0.8197, 0.8485], ["O", 0.9295, 0.9529, 0.2086], ["O", 0.7738, 0.3447, 0.9149], ["Al", 0.4681, 0.3654, 0.2703], ["Ca", 0.3379, 0.5868, 0.9109], ["Ca", 0.5109, 0.4567, 0.6739], ["Ca", 0.0611, 0.7237, 0.0158], ["Ca", 0.4147, 0.1697, 0.5273], ["O", 0.9626, 0.356, 0.2763], ["O", 0.1413, 0.2149, 0.2999], ["O", 0.0254, 0.1241, 0.9733], ["O", 0.1579, 0.5605, 0.0017], ["Ca", 0.0925, 0.1478, 0.4743], ["O", 0.603, 0.1892, 0.4604], ["Ca", 0.5721, 0.5471, 0.1099], ["Al", 0.1441, 0.0875, 0.7075], ["Ca", 0.6816, 0.2679, 0.1141], ["O", 0.7609, 0.1985, 0.7295], ["O", 0.3864, 0.8606, 0.6457], ["O", 0.5707, 0.3231, 0.8005], ["O", 0.4528, 0.5159, 0.2978], ["O", 0.4449, 0.3781, 0.1156], ["Ca", 0.3172, 0.6766, 0.6705], ["Al", 0.8384, 0.5431, 0.2363], ["O", 0.8035, 0.3038, 0.4542], ["Ca", 0.8462, 0.8513, 0.7308], ["O", 0.6931, 0.7167, 0.7057], ["Al", 0.5091, 0.0361, 0.0917], ["O", 0.7574, 0.0035, 0.8804], ["O", 0.7146, 0.9769, 0.644], ["O", 0.6239, 0.9416, 0.0882], ["O", 0.4724, 0.6212, 0.7746], ["Ca", 0.095, 0.5246, 0.8008], ["O", 0.9894, 0.5781, 0.1872], ["O", 0.3647, 0.3094, 0.6371], ["O", 0.0557, 0.7258, 0.4098], ["Al", 0.3745, 0.9403, 0.3482], ["Al", 0.2781, 0.1766, 0.2584], ["O", 0.158, 0.3949, 0.1739], ["O", 0.6153, 0.3425, 0.2811], ["Al", 0.2868, 0.3122, 0.7658], ["O", 0.5356, 0.0809, 0.7827], ["O", 0.66, 0.6148, 0.9383], ["O", 0.3659, 0.2558, 0.8883], ["O", 0.9147, 0.6924, 0.6203], ["Ca", 0.1072, 0.8924, 0.2659], ["Al", 0.6874, 0.0654, 0.7617], ["Al", 0.6569, 0.3295, 0.428], ["Ca", 0.2049, 0.0524, 0.9874], ["Al", 0.2618, 0.9105, 0.5758], ["Al", 0.5126, 0.5629, 0.4313], ["Al", 0.0856, 0.6271, 0.3037], ["O", 0.2722, 0.8628, 0.4354], ["O", 0.4826, 0.9939, 0.4427], ["O", 0.709, 0.9864, 0.3453], ["Ca", 0.0333, 0.2291, 0.1273], ["Al", 0.5964, 0.6937, 0.8214], ["O", 0.1405, 0.8254, 0.6325], ["O", 0.416, 0.6416, 0.0727], ["Ca", 0.3256, 0.8092, 0.0979], ["O", 0.17, 0.5138, 0.3577], ["O", 0.5911, 0.449, 0.4868], ["O", 0.5262, 0.1771, 0.0115], ["Ca", 0.409, 0.9224, 0.8293], ["O", 0.0895, 0.3371, 0.4796], ["Al", 0.0534, 0.708, 0.5617], ["Ca", 0.8303, 0.5784, 0.7706], ["O", 0.2728, 0.031, 0.2897], ["O", 0.3907, 0.9772, 0.0164], ["Ca", 0.8187, 0.1215, 0.5607], ["Ca", 0.2383, 0.4472, 0.5431], ["O", 0.988, 0.3803, 0.0094], ["O", 0.2427, 0.746, 0.8472], ["Ca", 0.9378, 0.4344, 0.541], ["Ca", 0.9403, 0.9593, 0.0089], ["Ca", 0.3209, 0.6957, 0.3718], ["O", 0.8419, 0.545, 0.3847], ["O", 0.1999, 0.9806, 0.8014], ["O", 0.2682, 0.4588, 0.7758], ["O", 0.889, 0.5853, 0.9649], ["O", 0.002, 0.0906, 0.6532]]}, "run_times": ["r²SCAN and HSE06 on the channel's crystal in our DFT code (4 atoms): 11 s on 16 vCPUs (Intel Xeon).", "melt and quench of the insulator on the channel with PET-MAD, 10 runs (303 atoms): 1,383 to 2,163 s each on 16 vCPUs (AMD EPYC, Intel Xeon).", "r²SCAN relaxation of the stack in our DFT code, 10 runs (393 atoms): 383 to 1,047 s each on 16 vCPUs (AMD EPYC, Intel Xeon).", "melt, quench and vibrations of the glass with PET-MAD, on its energy's gradient, 6 runs (117 atoms): 3,481 to 6,362 s each on 4 vCPUs (AMD EPYC).", "r²SCAN relaxation of the glass in our DFT code, 6 runs (117 atoms): 161 to 256 s each on 16 vCPUs (AMD EPYC, Intel Xeon).", "levels of the glass in our DFT code, once with HSE06 and twice with dielectric-dependent PBE0, 6 runs (117 atoms): 196 to 390 s each on 16 vCPUs (AMD EPYC, Intel Xeon)."]}